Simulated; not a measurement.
{"formula": "AcScPuO6", "space_group": "P-31c", "property": "Bader charges", "method": {"name": "r²SCAN+U (U = 1 eV on Pu), with Bader's analysis of the density", "program": "our DFT code", "known_error": "In our tests on over 100 crystals, our DFT code's and VASP's mean charges of an element differed by 0.01 e in the median, and by about 0.3 e at most, in perchlorates, where our DFT code's match a calculation with all the electrons."}, "notes": ["A Bader charge is not an oxidation state: in a salt it's usually smaller, and in an alloy it also counts how the atoms share the space.", "Our own script averages the atoms' charges, and gives any maximum of the density on a bond between two like atoms of a non-metal or metalloid to those atoms.", "The values leave out spin–orbit coupling.", "The remaining notes are on the crystal's structure and ground state.", "With spin–orbit coupling a gap in r²SCAN+U is usually too narrow, so it needn't be nearer the real one than the gap without.", "r²SCAN+U can choose the wrong magnetic order, or give one to a crystal that really has none."], "caution": "The crystal's structure or ground state is in some doubt; see the notes after the results.", "values": {"mean_charges_e": {"Sc": 2.09, "Ac": 2.41, "Pu": 2.66, "O": -1.19}, "mean_basin_volumes_Å3": {"Sc": 8.5, "Ac": 23.1, "Pu": 13.9, "O": 15.9}}, "structure": {"cell": {"a": 5.551, "c": 10.563}, "sites": [["Sc", "2c", "1/3", "2/3", 0.25], ["Ac", "2b", 0, 0, 0], ["Pu", "2d", "2/3", "1/3", 0.25], ["O", "12i", 0.0067, 0.3722, 0.6438]], "relaxed_in": "r²SCAN+U (U = 1 eV on Pu)", "starting_structure": "a calculated one from the Alexandria database"}, "ground_state": {"method": "r²SCAN+U", "program": "our DFT code", "energy_above_hull_meV_per_atom": 65, "magnetic_order": "ferromagnetic", "kind_of_order_is_decided_in_this_method": false}, "notes_on_the_results": {"notes": ["The remaining notes are on the crystal's structure and ground state.", "The ground state's moments on plutonium are the spins alone, without the orbital moments that spin–orbit coupling brings. The real moments on plutonium, and their order, may be quite different, or they may vanish.", "The magnetic order is undecided, since the lowest states are too close to rank with confidence.", "The gap depends on the order: in r²SCAN+U and on the same k-points, another state, with opposed spins and no net moment, has a gap that is 0.07 eV wider."]}, "run_times": {"this_property": ["Our DFT code, r²SCAN+U single point with Bader charges (18 atoms, 196 k-points, spin-polarised): 30 s on 16 vCPUs (Intel Xeon)."]}}